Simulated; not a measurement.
{"formula": "Ag2WO4", "space_group": "Pnnm", "property": "the optical frequencies, with the atoms that move in each", "method": {"name": "lattice dynamics at Γ, starting from the crystal as relaxed in r²SCAN+D3", "program": "our DFT code", "run_in": "r²SCAN+D3", "as_run": ["Our DFT code calculated the vibrations at Γ by perturbation theory in r²SCAN+D3, for the relaxed crystal."], "in_general": "The harmonic frequencies at the zone centre of the primitive cell are calculated in the ground state's own method and magnetic order, for a metal or an insulator. They leave out the longitudinal shift, anharmonicity and the rest of the zone, so they can't show that a crystal is stable. Against 15 or more crystals' measurements, r²SCAN's and HSE06's highest frequency was typically 2 or 3% off, more if soft. Our DFT code gives the force constants, or VASP the forces on displaced atoms, from which our own scripts take them. The scripts impose the crystal's symmetry and the acoustic sum rule, and find the modes.", "caveats": ["An imaginary frequency means that in r²SCAN+D3 the crystal would distort along that vibration."]}, "notes": ["Our DFT code calculated the vibrations at Γ by perturbation theory in r²SCAN+D3, for the relaxed crystal."], "caution": "Some of these results are doubtful; see the notes after them.", "structure": {"cell": {"a": 6.193, "b": 10.088, "c": 11.834}, "sites": [["Ag", "2a", 0, 0, 0], ["Ag", "2c", 0, 0.5, 0], ["Ag", "4e", 0, 0, 0.2771], ["Ag", "8h", 0.0127, 0.245, 0.1458], ["W", "4f", 0, 0.5, 0.3535], ["W", "4g", 0.4846, 0.7247, 0], ["O", "4g", 0.3007, 0.3931, 0], ["O", "4g", 0.3387, 0.9166, 0], ["O", "8h", 0.1631, 0.6551, 0.3874], ["O", "8h", 0.1847, 0.175, 0.3841], ["O", "8h", 0.1851, 0.4229, 0.259]], "relaxed_in": "r²SCAN+D3", "starting_structure": "a calculated one from the Materials Project"}, "values": {"lowest_optical_vibration_at_Γ_in_cm⁻¹": -23, "highest_vibration_at_Γ_without_the_longitudinal_shift_in_cm⁻¹": 892}, "notes_on_the_results": {"notes": ["Optical vibrations at Γ in cm⁻¹, each with the element that has the largest share of its kinetic energy: 23i (51% Ag), 15 (45% W), 19 (54% Ag), 25 (53% Ag), 31 (90% Ag), 35 (91% Ag), 40 (48% W), 41 (92% Ag), 41 (98% Ag), 42 (91% Ag), 48 (61% W), 49 (94% Ag), 50 (82% Ag), 50 (58% Ag), 51 (98% Ag), 53 (89% Ag), 55 (56% Ag), 56 (55% Ag), 56 (79% Ag), 56 (86% Ag), 58 (65% Ag), 60 (79% Ag), 60 (86% Ag), 61 (78% Ag), 62 (47% W), 65 (93% Ag), 65 (44% Ag), 66 (62% Ag), 69 (71% Ag), 70 (95% Ag), 71 (92% Ag), 73 (68% Ag), 74 (90% Ag), 81 (88% Ag), 82 (71% Ag), 84 (86% Ag), 87 (88% Ag), 87 (91% Ag), 90 (90% Ag), 91 (93% Ag), 93 (83% Ag), 94 (68% Ag), 95 (86% Ag), 108 (71% Ag), 110 (53% Ag), 111 (50% Ag), 112 (62% Ag), 113 (67% Ag), 114 (58% Ag), 118 (72% Ag), 119 (76% W), 120 (36% W), 123 (70% W), 124 (57% W), 127 (81% Ag), 128 (45% O), 130 (84% Ag), 132 (52% W), 142 (61% O), 159 (46% Ag), 159 (45% Ag), 164 (46% Ag), 164 (48% O), 165 (46% Ag), 168 (52% Ag), 169 (82% O), 170 (87% O), 176 (56% O), 182 (58% O), 186 (79% W), 188 (80% W), 190 (39% Ag), 193 (61% W), 194 (51% W), 198 (42% Ag), 210 (66% W), 211 (61% W), 216 (86% O), 217 (80% O), 221 (86% O), 221 (82% O), 222 (87% O), 223 (89% O), 237 (84% O), 239 (66% O), 241 (79% O), 243 (71% O), 250 (96% O), 269 (88% O), 270 (92% O), 273 (97% O), 289 (83% O), 291 (93% O), 294 (85% O), 296 (99% O), 298 (96% O), 309 (97% O), 330 (88% O), 331 (86% O), 336 (94% O), 339 (94% O), 344 (90% O), 346 (93% O), 348 (93% O), 352 (91% O), 352 (93% O), 356 (96% O), 357 (95% O), 364 (100% O), 364 (92% O), 366 (98% O), 367 (87% O), 371 (91% O), 382 (99% O), 389 (93% O), 392 (86% O), 394 (93% O), 397 (95% O), 399 (84% O), 399 (92% O), 410 (90% O), 412 (89% O), 419 (94% O), 438 (99% O), 438 (97% O), 444 (95% O), 447 (96% O), 481 (99% O), 483 (100% O), 484 (99% O), 484 (100% O), 508 (99% O), 511 (99% O), 550 (96% O), 551 (95% O), 557 (97% O), 573 (97% O), 591 (94% O), 594 (94% O), 633 (96% O), 640 (94% O), 663 (95% O), 663 (96% O), 674 (95% O), 698 (95% O), 745 (92% O), 751 (92% O), 751 (91% O), 779 (91% O), 781 (92% O), 782 (91% O), 787 (92% O), 794 (91% O), 800 (92% O), 809 (92% O), 813 (91% O), 816 (91% O), 866 (98% O), 869 (98% O), 871 (97% O), 879 (97% O), 889 (98% O), 889 (97% O), 890 (97% O), 892 (97% O). In a polar crystal these are the transverse frequencies.", "An imaginary frequency means that in r²SCAN+D3 the crystal would distort along that vibration. Moving the atoms along the vibration at 23i cm⁻¹ would lower the space group to P2_1/c.", "By site, the lowest vibration's kinetic energy is 35% Ag3, 18% O5, 16% Ag4 and 10% W1.", "With an imaginary vibration, no element's frequency in step with its copies is given, nor the root mean square of all."]}, "run_times": {"this_calculation": ["Our DFT code, r²SCAN+D3 DFPT Γ-point phonons with their ground state (56 atoms, 24 k-points): 10 min on 16 vCPUs (AMD EPYC)."]}}